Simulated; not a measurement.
{"series": "interstitial H beside site 66 in a stack of nitrided SiO₂ on Si(110), and in stacks of the same bonding, by the channel's share of Ge", "what_changes": "the channel's share of Ge", "about": "These values are gathered from the members' own records, and the series may have further members that aren't given here. A pair of members is compared in the methods that have both. The methods disagree on it if two put it in opposite orders, each by more than any stated margin, and it's otherwise too close to tell if one is within that margin. Signs are counted likewise. A percentage is null where the mean size is within the margin. Agreement between methods doesn't show that they're right.", "quantities": [{"quantity": "the formation energy of charge −1, in eV, with atoms exchanged with their elements and the Fermi level at the valence edge that each member names", "methods_and_checks": ["Plane-wave PAW DFT, with waves that fade out about a cutoff of 510 eV and end at 561, the one k-point (¼, ¼, ¼) and 0.01 eV of Gaussian smearing. The meta-GGA r²SCAN and the screened hybrid HSE06 each relaxed all the atoms, at a fixed lattice. Each cell is a periodic stack of 200 to 350 atoms or so, and a charge's images are corrected for in a model of layered dielectrics. Each charge has the lowest form that a search found near that site with the charge kept at the defect. Where a level lies outside the stack's gap, one of its charges is only metastable, and may lie several eV over a form that gives its carrier to the bands. A layer's band edges are calculated apart, in the same functional on a k-mesh, and lined up by the potential at its inner atoms. They are the bulk material's, and lack a thin layer's confinement, though a monolayer's are those of the lone sheet. A crystal's have r²SCAN's shift from spin–orbit coupling, which nothing else has, and a glass's lie in the tails of its bands. Against 10 measured levels of dangling bonds at Si and SiC under SiO₂, HSE06 was 0.58 eV off on average (28% of the gap). That failed our check, as it did no better between like cases than predicting no change. On Si its +1/0 levels were on average 0.31 eV too low (28%), and its 0/−1 levels 0.13 eV too high (12%). On SiC those of a C adatom over a second-layer C, which may not be the measured centre, were 2.01 eV too high (62%). Against 46 measured levels of main-group defects in bulk crystals, placed in the middle of such stacks' channels, HSE06 gave a value for 43, and was 0.13 eV off on average (7% of the gap). That missed our marks, but beat predicting no change between like cases. Against 24 measured levels of transition metals placed likewise, HSE06 was 0.18 eV off on average (13% of the gap). That passed our check. Against 9 measured levels in insulators, which are less surely assigned, HSE06 gave a value for 7, and was 0.54 eV off on average (8% of the insulator's calculated gap), mostly too low. That missed our marks, but beat predicting no change between like cases. Against 36 measured valence offsets at insulators, HSE06 was 0.73 eV off on average (36% of their size), mostly too low. That missed our marks, but beat predicting no change between like cases. HSE06's isotropic hyperfine couplings were a median of 22% from 9 measured ones. That missed our marks, but beat predicting no change between like cases."], "members": [{"member": "0%: interstitial H, 8.1 Å into the Si from interface 1, Si(110) under nitrided SiO₂ (started beside Si66), from the valence edge of Si", "HSE06": 2.42, "HISS": 2.8, "r²SCAN": 2.17}, {"member": "25%: interstitial H, 8.5 Å into the Si₀.₇₅Ge₀.₂₅ from interface 1, strained Si₀.₇₅Ge₀.₂₅(110) under nitrided SiO₂ (started beside Si66), from the valence edge of Si₀.₇₅Ge₀.₂₅", "HSE06": 2.05, "HISS": 2.4, "r²SCAN": 1.82}], "agreement": {"margin": 0.05, "all methods": {"on_each_member's_sign": {"agree": 2, "disagree": 0}, "on_each_pair's_order": {"agree": 1, "disagree": 0}}, "HISS against HSE06": {"on_each_member's_sign": {"agree": 2, "disagree": 0}, "on_each_pair's_order": {"agree": 1, "disagree": 0}, "mean_difference": 0.365, "mean_absolute_difference_as_percent_of_the_mean_size": 16.3, "mean_absolute_difference_in_changes_between_members_as_percent_of_their_mean_size": 8.1}, "r²SCAN against HSE06": {"on_each_member's_sign": {"agree": 2, "disagree": 0}, "on_each_pair's_order": {"agree": 1, "disagree": 0}, "mean_difference": -0.24, "mean_absolute_difference_as_percent_of_the_mean_size": 10.7, "mean_absolute_difference_in_changes_between_members_as_percent_of_their_mean_size": 5.4}}}, {"quantity": "the formation energy of charge 0, in eV, with atoms exchanged with their elements", "methods_and_checks": ["Plane-wave PAW DFT, with waves that fade out about a cutoff of 510 eV and end at 561, the one k-point (¼, ¼, ¼) and 0.01 eV of Gaussian smearing. The meta-GGA r²SCAN and the screened hybrid HSE06 each relaxed all the atoms, at a fixed lattice. Each cell is a periodic stack of 200 to 350 atoms or so, and a charge's images are corrected for in a model of layered dielectrics. Each charge has the lowest form that a search found near that site with the charge kept at the defect. Where a level lies outside the stack's gap, one of its charges is only metastable, and may lie several eV over a form that gives its carrier to the bands. A layer's band edges are calculated apart, in the same functional on a k-mesh, and lined up by the potential at its inner atoms. They are the bulk material's, and lack a thin layer's confinement, though a monolayer's are those of the lone sheet. A crystal's have r²SCAN's shift from spin–orbit coupling, which nothing else has, and a glass's lie in the tails of its bands. Against 10 measured levels of dangling bonds at Si and SiC under SiO₂, HSE06 was 0.58 eV off on average (28% of the gap). That failed our check, as it did no better between like cases than predicting no change. On Si its +1/0 levels were on average 0.31 eV too low (28%), and its 0/−1 levels 0.13 eV too high (12%). On SiC those of a C adatom over a second-layer C, which may not be the measured centre, were 2.01 eV too high (62%). Against 46 measured levels of main-group defects in bulk crystals, placed in the middle of such stacks' channels, HSE06 gave a value for 43, and was 0.13 eV off on average (7% of the gap). That missed our marks, but beat predicting no change between like cases. Against 24 measured levels of transition metals placed likewise, HSE06 was 0.18 eV off on average (13% of the gap). That passed our check. Against 9 measured levels in insulators, which are less surely assigned, HSE06 gave a value for 7, and was 0.54 eV off on average (8% of the insulator's calculated gap), mostly too low. That missed our marks, but beat predicting no change between like cases. Against 36 measured valence offsets at insulators, HSE06 was 0.73 eV off on average (36% of their size), mostly too low. That missed our marks, but beat predicting no change between like cases. HSE06's isotropic hyperfine couplings were a median of 22% from 9 measured ones. That missed our marks, but beat predicting no change between like cases."], "members": [{"member": "0%: interstitial H, 9.4 Å into the Si from interface 1, Si(110) under nitrided SiO₂ (started beside Si66), from the valence edge of Si", "HSE06": 1.73, "HISS": 1.82, "r²SCAN": 1.62}, {"member": "25%: interstitial H, 9.5 Å into the Si₀.₇₅Ge₀.₂₅ from interface 1, strained Si₀.₇₅Ge₀.₂₅(110) under nitrided SiO₂ (started beside Si66), from the valence edge of Si₀.₇₅Ge₀.₂₅", "HSE06": 1.77, "HISS": 1.85, "r²SCAN": 1.65}], "agreement": {"margin": 0.05, "all methods": {"on_each_member's_sign": {"agree": 2, "disagree": 0}, "on_each_pair's_order": {"agree": 0, "disagree": 0, "too_close_to_tell": 1}}, "HISS against HSE06": {"on_each_member's_sign": {"agree": 2, "disagree": 0}, "on_each_pair's_order": {"agree": 0, "disagree": 0, "too_close_to_tell": 1}, "mean_difference": 0.085, "mean_absolute_difference_as_percent_of_the_mean_size": 4.9, "mean_absolute_difference_in_changes_between_members_as_percent_of_their_mean_size": null}, "r²SCAN against HSE06": {"on_each_member's_sign": {"agree": 2, "disagree": 0}, "on_each_pair's_order": {"agree": 0, "disagree": 0, "too_close_to_tell": 1}, "mean_difference": -0.115, "mean_absolute_difference_as_percent_of_the_mean_size": 6.6, "mean_absolute_difference_in_changes_between_members_as_percent_of_their_mean_size": null}}}, {"quantity": "the formation energy of charge +1, in eV, with atoms exchanged with their elements and the Fermi level at the valence edge that each member names", "methods_and_checks": ["Plane-wave PAW DFT, with waves that fade out about a cutoff of 510 eV and end at 561, the one k-point (¼, ¼, ¼) and 0.01 eV of Gaussian smearing. The meta-GGA r²SCAN and the screened hybrid HSE06 each relaxed all the atoms, at a fixed lattice. Each cell is a periodic stack of 200 to 350 atoms or so, and a charge's images are corrected for in a model of layered dielectrics. Each charge has the lowest form that a search found near that site with the charge kept at the defect. Where a level lies outside the stack's gap, one of its charges is only metastable, and may lie several eV over a form that gives its carrier to the bands. A layer's band edges are calculated apart, in the same functional on a k-mesh, and lined up by the potential at its inner atoms. They are the bulk material's, and lack a thin layer's confinement, though a monolayer's are those of the lone sheet. A crystal's have r²SCAN's shift from spin–orbit coupling, which nothing else has, and a glass's lie in the tails of its bands. Against 10 measured levels of dangling bonds at Si and SiC under SiO₂, HSE06 was 0.58 eV off on average (28% of the gap). That failed our check, as it did no better between like cases than predicting no change. On Si its +1/0 levels were on average 0.31 eV too low (28%), and its 0/−1 levels 0.13 eV too high (12%). On SiC those of a C adatom over a second-layer C, which may not be the measured centre, were 2.01 eV too high (62%). Against 46 measured levels of main-group defects in bulk crystals, placed in the middle of such stacks' channels, HSE06 gave a value for 43, and was 0.13 eV off on average (7% of the gap). That missed our marks, but beat predicting no change between like cases. Against 24 measured levels of transition metals placed likewise, HSE06 was 0.18 eV off on average (13% of the gap). That passed our check. Against 9 measured levels in insulators, which are less surely assigned, HSE06 gave a value for 7, and was 0.54 eV off on average (8% of the insulator's calculated gap), mostly too low. That missed our marks, but beat predicting no change between like cases. Against 36 measured valence offsets at insulators, HSE06 was 0.73 eV off on average (36% of their size), mostly too low. That missed our marks, but beat predicting no change between like cases. HSE06's isotropic hyperfine couplings were a median of 22% from 9 measured ones. That missed our marks, but beat predicting no change between like cases."], "members": [{"member": "0%: interstitial H, 9.4 Å into the Si from interface 2, Si(110) under nitrided SiO₂ (started beside Si66), from the valence edge of Si", "HSE06": 0.82, "HISS": 0.64, "r²SCAN": 1.01}, {"member": "25%: interstitial H, 9.5 Å into the Si₀.₇₅Ge₀.₂₅ from interface 1, strained Si₀.₇₅Ge₀.₂₅(110) under nitrided SiO₂ (started beside Si66), from the valence edge of Si₀.₇₅Ge₀.₂₅", "HSE06": 1.05, "HISS": 0.89, "r²SCAN": 1.22}], "agreement": {"margin": 0.05, "all methods": {"on_each_member's_sign": {"agree": 2, "disagree": 0}, "on_each_pair's_order": {"agree": 1, "disagree": 0}}, "HISS against HSE06": {"on_each_member's_sign": {"agree": 2, "disagree": 0}, "on_each_pair's_order": {"agree": 1, "disagree": 0}, "mean_difference": -0.17, "mean_absolute_difference_as_percent_of_the_mean_size": 18.2, "mean_absolute_difference_in_changes_between_members_as_percent_of_their_mean_size": 8.7}, "r²SCAN against HSE06": {"on_each_member's_sign": {"agree": 2, "disagree": 0}, "on_each_pair's_order": {"agree": 1, "disagree": 0}, "mean_difference": 0.18, "mean_absolute_difference_as_percent_of_the_mean_size": 19.3, "mean_absolute_difference_in_changes_between_members_as_percent_of_their_mean_size": 8.7}}}, {"quantity": "the level +1/0, in eV over the valence edge that each member names", "methods_and_checks": ["Plane-wave PAW DFT, with waves that fade out about a cutoff of 510 eV and end at 561, the one k-point (¼, ¼, ¼) and 0.01 eV of Gaussian smearing. The meta-GGA r²SCAN and the screened hybrid HSE06 each relaxed all the atoms, at a fixed lattice. Each cell is a periodic stack of 200 to 350 atoms or so, and a charge's images are corrected for in a model of layered dielectrics. Each charge has the lowest form that a search found near that site with the charge kept at the defect. Where a level lies outside the stack's gap, one of its charges is only metastable, and may lie several eV over a form that gives its carrier to the bands. A layer's band edges are calculated apart, in the same functional on a k-mesh, and lined up by the potential at its inner atoms. They are the bulk material's, and lack a thin layer's confinement, though a monolayer's are those of the lone sheet. A crystal's have r²SCAN's shift from spin–orbit coupling, which nothing else has, and a glass's lie in the tails of its bands. Against 10 measured levels of dangling bonds at Si and SiC under SiO₂, HSE06 was 0.58 eV off on average (28% of the gap). That failed our check, as it did no better between like cases than predicting no change. On Si its +1/0 levels were on average 0.31 eV too low (28%), and its 0/−1 levels 0.13 eV too high (12%). On SiC those of a C adatom over a second-layer C, which may not be the measured centre, were 2.01 eV too high (62%). Against 46 measured levels of main-group defects in bulk crystals, placed in the middle of such stacks' channels, HSE06 gave a value for 43, and was 0.13 eV off on average (7% of the gap). That missed our marks, but beat predicting no change between like cases. Against 24 measured levels of transition metals placed likewise, HSE06 was 0.18 eV off on average (13% of the gap). That passed our check. Against 9 measured levels in insulators, which are less surely assigned, HSE06 gave a value for 7, and was 0.54 eV off on average (8% of the insulator's calculated gap), mostly too low. That missed our marks, but beat predicting no change between like cases. Against 36 measured valence offsets at insulators, HSE06 was 0.73 eV off on average (36% of their size), mostly too low. That missed our marks, but beat predicting no change between like cases. HSE06's isotropic hyperfine couplings were a median of 22% from 9 measured ones. That missed our marks, but beat predicting no change between like cases."], "members": [{"member": "0%: interstitial H, in charge +1, 9.4 Å into the Si from interface 2, Si(110) under nitrided SiO₂; in charge 0, 9.4 Å into the Si from interface 1, Si(110) under nitrided SiO₂ (started beside Si66), from the valence edge of Si", "note": "In HSE06 these two charges are never the lowest together.", "HSE06": 0.92, "HISS": 1.18, "TASK": 0.68, "r²SCAN": 0.61}, {"member": "25%: interstitial H, in charge +1, 9.5 Å into the Si₀.₇₅Ge₀.₂₅ from interface 1, strained Si₀.₇₅Ge₀.₂₅(110) under nitrided SiO₂; in charge 0, 9.5 Å into the Si₀.₇₅Ge₀.₂₅ from interface 1, strained Si₀.₇₅Ge₀.₂₅(110) under nitrided SiO₂ (started beside Si66), from the valence edge of Si₀.₇₅Ge₀.₂₅", "note": "In HSE06 these two charges are never the lowest together.", "HSE06": 0.72, "HISS": 0.96, "TASK": 0.51, "r²SCAN": 0.43}], "agreement": {"margin": 0.05, "HISS against HSE06": {"on_each_member's_sign": {"agree": 2, "disagree": 0}, "on_each_pair's_order": {"agree": 1, "disagree": 0}, "mean_difference": 0.25, "mean_absolute_difference_as_percent_of_the_mean_size": 30.5, "mean_absolute_difference_in_changes_between_members_as_percent_of_their_mean_size": 10.0}, "TASK against HSE06": {"on_each_member's_sign": {"agree": 2, "disagree": 0}, "on_each_pair's_order": {"agree": 1, "disagree": 0}, "mean_difference": -0.225, "mean_absolute_difference_as_percent_of_the_mean_size": 27.4, "mean_absolute_difference_in_changes_between_members_as_percent_of_their_mean_size": 15.0}, "r²SCAN against HSE06": {"on_each_member's_sign": {"agree": 2, "disagree": 0}, "on_each_pair's_order": {"agree": 1, "disagree": 0}, "mean_difference": -0.3, "mean_absolute_difference_as_percent_of_the_mean_size": 36.6, "mean_absolute_difference_in_changes_between_members_as_percent_of_their_mean_size": 10.0}}}, {"quantity": "the level +1/−1, in eV over the valence edge that each member names", "methods_and_checks": ["Plane-wave PAW DFT, with waves that fade out about a cutoff of 510 eV and end at 561, the one k-point (¼, ¼, ¼) and 0.01 eV of Gaussian smearing. The meta-GGA r²SCAN and the screened hybrid HSE06 each relaxed all the atoms, at a fixed lattice. Each cell is a periodic stack of 200 to 350 atoms or so, and a charge's images are corrected for in a model of layered dielectrics. Each charge has the lowest form that a search found near that site with the charge kept at the defect. Where a level lies outside the stack's gap, one of its charges is only metastable, and may lie several eV over a form that gives its carrier to the bands. A layer's band edges are calculated apart, in the same functional on a k-mesh, and lined up by the potential at its inner atoms. They are the bulk material's, and lack a thin layer's confinement, though a monolayer's are those of the lone sheet. A crystal's have r²SCAN's shift from spin–orbit coupling, which nothing else has, and a glass's lie in the tails of its bands. Against 10 measured levels of dangling bonds at Si and SiC under SiO₂, HSE06 was 0.58 eV off on average (28% of the gap). That failed our check, as it did no better between like cases than predicting no change. On Si its +1/0 levels were on average 0.31 eV too low (28%), and its 0/−1 levels 0.13 eV too high (12%). On SiC those of a C adatom over a second-layer C, which may not be the measured centre, were 2.01 eV too high (62%). Against 46 measured levels of main-group defects in bulk crystals, placed in the middle of such stacks' channels, HSE06 gave a value for 43, and was 0.13 eV off on average (7% of the gap). That missed our marks, but beat predicting no change between like cases. Against 24 measured levels of transition metals placed likewise, HSE06 was 0.18 eV off on average (13% of the gap). That passed our check. Against 9 measured levels in insulators, which are less surely assigned, HSE06 gave a value for 7, and was 0.54 eV off on average (8% of the insulator's calculated gap), mostly too low. That missed our marks, but beat predicting no change between like cases. Against 36 measured valence offsets at insulators, HSE06 was 0.73 eV off on average (36% of their size), mostly too low. That missed our marks, but beat predicting no change between like cases. HSE06's isotropic hyperfine couplings were a median of 22% from 9 measured ones. That missed our marks, but beat predicting no change between like cases."], "members": [{"member": "0%: interstitial H, in charge +1, 9.4 Å into the Si from interface 2, Si(110) under nitrided SiO₂; in charge −1, 8.1 Å into the Si from interface 1, Si(110) under nitrided SiO₂ (started beside Si66), from the valence edge of Si", "HSE06": 0.8, "HISS": 1.08, "TASK": 0.64, "r²SCAN": 0.58}, {"member": "25%: interstitial H, in charge +1, 9.5 Å into the Si₀.₇₅Ge₀.₂₅ from interface 1, strained Si₀.₇₅Ge₀.₂₅(110) under nitrided SiO₂; in charge −1, 8.5 Å into the Si₀.₇₅Ge₀.₂₅ from interface 1, strained Si₀.₇₅Ge₀.₂₅(110) under nitrided SiO₂ (started beside Si66), from the valence edge of Si₀.₇₅Ge₀.₂₅", "HSE06": 0.5, "HISS": 0.76, "TASK": 0.36, "r²SCAN": 0.3}], "agreement": {"margin": 0.05, "HISS against HSE06": {"on_each_member's_sign": {"agree": 2, "disagree": 0}, "on_each_pair's_order": {"agree": 1, "disagree": 0}, "mean_difference": 0.27, "mean_absolute_difference_as_percent_of_the_mean_size": 41.5, "mean_absolute_difference_in_changes_between_members_as_percent_of_their_mean_size": 6.7}, "TASK against HSE06": {"on_each_member's_sign": {"agree": 2, "disagree": 0}, "on_each_pair's_order": {"agree": 1, "disagree": 0}, "mean_difference": -0.15, "mean_absolute_difference_as_percent_of_the_mean_size": 23.1, "mean_absolute_difference_in_changes_between_members_as_percent_of_their_mean_size": 6.7}, "r²SCAN against HSE06": {"on_each_member's_sign": {"agree": 2, "disagree": 0}, "on_each_pair's_order": {"agree": 1, "disagree": 0}, "mean_difference": -0.21, "mean_absolute_difference_as_percent_of_the_mean_size": 32.3, "mean_absolute_difference_in_changes_between_members_as_percent_of_their_mean_size": 6.7}}}, {"quantity": "the level 0/−1, in eV over the valence edge that each member names", "methods_and_checks": ["Plane-wave PAW DFT, with waves that fade out about a cutoff of 510 eV and end at 561, the one k-point (¼, ¼, ¼) and 0.01 eV of Gaussian smearing. The meta-GGA r²SCAN and the screened hybrid HSE06 each relaxed all the atoms, at a fixed lattice. Each cell is a periodic stack of 200 to 350 atoms or so, and a charge's images are corrected for in a model of layered dielectrics. Each charge has the lowest form that a search found near that site with the charge kept at the defect. Where a level lies outside the stack's gap, one of its charges is only metastable, and may lie several eV over a form that gives its carrier to the bands. A layer's band edges are calculated apart, in the same functional on a k-mesh, and lined up by the potential at its inner atoms. They are the bulk material's, and lack a thin layer's confinement, though a monolayer's are those of the lone sheet. A crystal's have r²SCAN's shift from spin–orbit coupling, which nothing else has, and a glass's lie in the tails of its bands. Against 10 measured levels of dangling bonds at Si and SiC under SiO₂, HSE06 was 0.58 eV off on average (28% of the gap). That failed our check, as it did no better between like cases than predicting no change. On Si its +1/0 levels were on average 0.31 eV too low (28%), and its 0/−1 levels 0.13 eV too high (12%). On SiC those of a C adatom over a second-layer C, which may not be the measured centre, were 2.01 eV too high (62%). Against 46 measured levels of main-group defects in bulk crystals, placed in the middle of such stacks' channels, HSE06 gave a value for 43, and was 0.13 eV off on average (7% of the gap). That missed our marks, but beat predicting no change between like cases. Against 24 measured levels of transition metals placed likewise, HSE06 was 0.18 eV off on average (13% of the gap). That passed our check. Against 9 measured levels in insulators, which are less surely assigned, HSE06 gave a value for 7, and was 0.54 eV off on average (8% of the insulator's calculated gap), mostly too low. That missed our marks, but beat predicting no change between like cases. Against 36 measured valence offsets at insulators, HSE06 was 0.73 eV off on average (36% of their size), mostly too low. That missed our marks, but beat predicting no change between like cases. HSE06's isotropic hyperfine couplings were a median of 22% from 9 measured ones. That missed our marks, but beat predicting no change between like cases."], "members": [{"member": "0%: interstitial H, in charge 0, 9.4 Å into the Si from interface 1, Si(110) under nitrided SiO₂; in charge −1, 8.1 Å into the Si from interface 1, Si(110) under nitrided SiO₂ (started beside Si66), from the valence edge of Si", "note": "In HSE06 these two charges are never the lowest together.", "HSE06": 0.69, "HISS": 0.98, "TASK": 0.61, "r²SCAN": 0.55}, {"member": "25%: interstitial H, in charge 0, 9.5 Å into the Si₀.₇₅Ge₀.₂₅ from interface 1, strained Si₀.₇₅Ge₀.₂₅(110) under nitrided SiO₂; in charge −1, 8.5 Å into the Si₀.₇₅Ge₀.₂₅ from interface 1, strained Si₀.₇₅Ge₀.₂₅(110) under nitrided SiO₂ (started beside Si66), from the valence edge of Si₀.₇₅Ge₀.₂₅", "note": "In HSE06 these two charges are never the lowest together.", "HSE06": 0.28, "HISS": 0.55, "TASK": 0.22, "r²SCAN": 0.17}], "agreement": {"margin": 0.05, "HISS against HSE06": {"on_each_member's_sign": {"agree": 2, "disagree": 0}, "on_each_pair's_order": {"agree": 1, "disagree": 0}, "mean_difference": 0.28, "mean_absolute_difference_as_percent_of_the_mean_size": 57.7, "mean_absolute_difference_in_changes_between_members_as_percent_of_their_mean_size": 4.9}, "TASK against HSE06": {"on_each_member's_sign": {"agree": 2, "disagree": 0}, "on_each_pair's_order": {"agree": 1, "disagree": 0}, "mean_difference": -0.07, "mean_absolute_difference_as_percent_of_the_mean_size": 14.4, "mean_absolute_difference_in_changes_between_members_as_percent_of_their_mean_size": 4.9}, "r²SCAN against HSE06": {"on_each_member's_sign": {"agree": 2, "disagree": 0}, "on_each_pair's_order": {"agree": 1, "disagree": 0}, "mean_difference": -0.125, "mean_absolute_difference_as_percent_of_the_mean_size": 25.8, "mean_absolute_difference_in_changes_between_members_as_percent_of_their_mean_size": 7.3}}}]}